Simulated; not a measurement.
{"formula": "IrSi64", "space_group": "P-43m", "property": "Mössbauer parameters", "of": {"nucleus": "193Ir"}, "method": {"name": "r²SCAN", "program": "dft", "known_error": "In our tests its isomer shifts missed 7 measured ones by 0.12 mm/s on average, of a range of 2.5, but none was in an alloy."}, "notes": ["The parameters are for atoms at rest. They are calculated with harder PAW data than usual. Velocities are for the γ ray of 73 keV.", "The hyperfine field rests on the calculated magnetic order, leaves out its orbital and dipolar parts, which can be as large, and isn't given as a value. It has hardly been tested at this nucleus, and may be several times off.", "The isomer shift is against Ir metal, from the density at the nucleus by a straight line that is fitted to the measured shifts of 7 sites. So few sites make the known error itself unsure, and five of them are complex ions, which we calculated in salts of our own choice.", "The values leave out spin–orbit coupling."], "caution": "The crystal's structure or ground state is in some doubt; see the notes after the results.", "values": {"sites": {"Ir": {"isomer_shift_mm_per_s": -1.73, "quadrupole_splitting_mm_per_s": 0, "contact_hyperfine_field_T": null}}}, "structure": {"cell": {"a": 10.896}, "sites": [["Ir", "1a", 0, 0, 0], ["Si", "4e", 0.1304, 0.1304, 0.1304], ["Si", "4e", 0.2533, 0.2533, 0.2533], ["Si", "4e", 0.6249, 0.6249, 0.6249], ["Si", "4e", 0.7497, 0.7497, 0.7497], ["Si", "6f", 0.249, 0, 0], ["Si", "6g", 0.2502, 0.5, 0.5], ["Si", "12h", 0.2494, 0.5, 0], ["Si", "12i", 0.1251, 0.1251, 0.6261], ["Si", "12i", 0.3758, 0.3758, 0.1245]], "relaxed_in": "r²SCAN", "starting_structure": "a calculated one from the Open Quantum Materials Database"}, "ground_state": {"method": "r²SCAN", "program": "dft", "energy_above_hull_meV_per_atom": 59, "magnetic_order": "ferromagnetic", "kind_of_order_is_decided_in_this_method": false}, "notes_on_the_results": {"notes": ["At Ir the calculation gives a contact hyperfine field of −15.1 T, counted as positive along the crystal's net spin moment.", "By Löwdin's projections, Ir's d orbitals hold 8.31 electrons. These counts move charge from anions to cations, so they compare only between sites with like neighbours, and to about 0.03 electron.", "The remaining notes are on the crystal's structure and ground state.", "The magnetic order is undecided, since the lowest states are too close to rank with confidence. DFT often gives a metal weak moments that the real one lacks, so this one's may not be real."]}, "run_times": {"this_property": ["r²SCAN single point with electric field gradients, 2 runs (65 atoms, spin-polarised, 800 eV cutoff): 5.8 min (54 k-points) and 6.7 min (5×5×5 k-mesh) on 16 vCPUs (AMD EPYC).", "r²SCAN single point (65 atoms, 256 k-points, spin-polarised): 4.7 min on 16 vCPUs (AMD EPYC).", "Together these used 4.6 vCPU-hours."]}}